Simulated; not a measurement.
{"film": "fluorosilicate glass (SiOF) with 7% F", "guest": "Nb", "charge": "+1", "method": "Plane-wave PAW DFT in our DFT code, at Γ, in fixed periodic cells with one added atom of the guest. Many starts were proposed by a learned potential, and r²SCAN found every structure here, with a cutoff of 330 eV, coarse grids and a held total spin. Energies are single points at those structures, with a free spin and the program's search for lower electronic states, in r²SCAN, r²SCAN+rVV10 and PBEsol at 570 eV, and in HSE06 and DD-PBE0 at 510 eV. (The cutoffs are smooth, and the program's warnings quote their upper ends, 10% higher.) Another method may prefer another site, spin or path than r²SCAN's. DD-PBE0 is PBE0 with 1/ε∞ of exact exchange, here 0.48. A full shell with a wide gap was tested for a magnetic state only in r²SCAN. There is no spin–orbit coupling, and no thermal or zero-point term. A cell's highest filled and lowest empty Kohn–Sham levels are given where they lie at the guest, shifted for its images, which can put them outside the gap.", "cells": "The film is modelled by 5 periodic cells, with no surface, which were chosen from 12 for a low energy and a wide gap. Each was built from chosen groups, with no dangling bond, by Wooten, Winer and Weaire's bond switching on our own rough springs, at a chosen 2.1 g/cm³, so its chemistry is assumed, and a deposited film has more defects. The learned potential PET-MAD-S 1.6 then relaxed each, with or without a brief anneal, and kept whichever of 50 or more local disturbances lowered it, and r²SCAN+rVV10 relaxed it to zero stress. This record uses 3 of them.", "check_against_measurements": "This film and charge haven't been checked. In the method's main check, which it missed, singly charged ions' barriers in SiO₂ and As₂Se₃ were about a quarter too low. Six looser comparisons were from 56% too low to 31% too high, and four disputed or doubtful measurements were missed by factors of 2 to 9.", "known_errors": "Cells' barriers scatter by a median 21% of their mean. A missed chain leaves a barrier too high, and a missed site too low. Searched twice as hard from another seed, 11 barriers under 2.8 eV moved by a mean of 7% (37% at worst). Higher ones are usually too high: 11 moved by a mean of 12% (39% at worst), mostly downwards. The RPA, at r²SCAN's structures, differed from 113 full shells' barriers by a mean of 4%, and VASP's r²SCAN from 14 barriers by 1%. In cells four times as large, 9 barriers at charge +1 moved by a mean of 1.4%, and 3 other saddles weren't found again. Real films have rarer and deeper traps, and other defects, than a few small cells do.", "film_alone": {"atoms_in_a_cell": {"Si": 36, "F": 8, "O": 68}, "density_g_per_cm3": 2.2, "r²SCAN_permittivity_at_Γ_as_a_median_of_three_cells": {"static": 3.58, "optical": 2.07}, "gap_at_Γ_eV": {"r²SCAN": 6.57, "r²SCAN+rVV10": 6.45, "PBEsol": 5.86, "HSE06": 7.68, "DD-PBE0": 10.86}}, "definitions": "A cell's barrier is the highest top on the lowest chain of hops found that takes the guest from its lowest site to a site at least 10 Å away, and counts from the lowest site. The search, in r²SCAN, pulled the guest from the low sites in many directions, ran elastic bands between some of them, converged the saddles that mattered, and relaxed to both sides of each. The other methods were run only at the first site and r²SCAN's one or two highest tops, so they can miss their own highest. It's that atom's own barrier, with no field and no other defect. The charge is the whole cell's, and the barrier has no correction for its images. The film's strain energy is that of its atoms as they stand, with the guest taken away, over the untouched film. Its lasting change compares the last site with the first, each emptied and relaxed. Two of the film's atoms count as bonded up to 0.33 Å over their covalent radii's sum, unless both are Si, Ge, B or P and they share two or more N, O or C neighbours. A bond is listed as broken or made only if their distance also changes by over 0.5 Å, and a metal's contacts with metals, Si or Ge aren't listed.", "this_charge's_mean_energy_over_the_stablest_at_mid-gap_eV": {"r²SCAN": 0.0, "HSE06": 0.0}, "methods_spread_percent_of_r²SCAN's": 24, "methods_agree_on_the_cells'_order": true, "rates": {"about": "log₁₀ of the rate a second of such a move, from each method's mean barrier, with an assumed prefactor of 10¹³ a second, no field, and the film and the charge unchanged. An error of 0.2 eV is 1.5 powers of ten at 400 °C.", "100 °C": {"r²SCAN": -3.1, "r²SCAN+rVV10": -3.3, "PBEsol": -5.1, "HSE06": -2.0, "DD-PBE0": -1.2, "r²SCAN's_slowest_and_fastest_cells": [-15.0, 4.0]}, "400 °C": {"r²SCAN": 4.1, "r²SCAN+rVV10": 3.9, "PBEsol": 3.0, "HSE06": 4.7, "DD-PBE0": 5.1, "r²SCAN's_slowest_and_fastest_cells": [-2.5, 8.0]}}, "by_cell": {"cell 2": {"search": "385 pulls and 21 bands met 95 sites and 29 converged saddles, in 7,785 force calls, of which the last 3,758 gained little or nothing.", "r²SCAN": {"lowest_site": {"film's_bonds_changed": "none", "neighbours_Å": "O 2.42, O 2.43, O 2.45, O 2.52", "guest's_Bader_charge_e": 0.93, "cell's_moment_μB": 4.0, "guest's_Hirshfeld_moment_μB": 3.47, "highest_filled_level": {"over_the_film's_valence_edge_eV": 3.4, "share_on_the_guest": 0.85}, "lowest_empty_level": {"over_the_film's_valence_edge_eV": 5.48, "share_on_the_guest": 0.54}, "film's_strain_energy_eV": 0.7}, "highest_top": {"distance_from_the_lowest_site_Å": 2.9, "film's_bonds_changed_since_then": "none", "neighbours_Å": "O 2.29, F 2.30, O 2.32", "guest's_Bader_charge_e": 0.93, "cell's_moment_μB": 4.0, "guest's_Hirshfeld_moment_μB": 3.45, "highest_filled_level": {"over_the_film's_valence_edge_eV": 3.34, "share_on_the_guest": 0.82}, "lowest_empty_level": {"over_the_film's_valence_edge_eV": 4.68, "share_on_the_guest": 0.67}, "film's_strain_energy_eV": 0.67}, "hops": [{"top_eV": 0.6, "neighbours_at_the_top_Å": "O 2.26, O 2.31, F 2.34", "next_site_eV": 0.39, "neighbours_there_Å": "O 2.31, O 2.37, F 2.37, O 2.37", "guest_moves_Å": 2.4, "film's_largest_move_Å": 0.5, "lesser_sites_passed": 2}, {"top_eV": 0.67, "neighbours_at_the_top_Å": "O 2.29, F 2.30, O 2.32", "next_site_eV": 0.09, "neighbours_there_Å": "O 2.43, O 2.45, O 2.47, O 2.49", "guest_moves_Å": 2.6, "film's_largest_move_Å": 0.4, "lesser_sites_passed": 2}, {"top_eV": 0.55, "neighbours_at_the_top_Å": "O 2.28, O 2.43, O 2.88", "next_site_eV": 0.23, "neighbours_there_Å": "O 2.25, O 2.30, O 2.38", "guest_moves_Å": 1.4, "film's_largest_move_Å": 0.3}, {"top_eV": 0.55, "neighbours_at_the_top_Å": "O 2.19, O 2.22", "next_site_eV": 0.03, "neighbours_there_Å": "O 2.34, O 2.35, O 2.42, O 2.50", "guest_moves_Å": 2.6, "film's_largest_move_Å": 0.3, "lesser_sites_passed": 2}, {"top_eV": 0.56, "next_site_eV": 0.31, "neighbours_there_Å": "O 2.27, O 2.30, O 2.41", "guest_moves_Å": 1.7, "film's_largest_move_Å": 0.5, "lesser_sites_passed": 1}, {"top_eV": 0.64, "neighbours_at_the_top_Å": "O 2.35, O 2.35, O 2.85", "next_site_eV": 0.31, "neighbours_there_Å": "O 2.34, O 2.37, O 2.48, O 2.65", "guest_moves_Å": 2.0, "film's_largest_move_Å": 0.4, "lesser_sites_passed": 1}], "film's_bonds_changed_at_the_end": "none", "lasting_change_in_the_film_eV": 0.0}}}, "doubts": ["Some of these results are doubtful; see the notes after them."], "notes_on_the_results": {"doubts": ["At the highest top in cell 3, the state in HSE06 and DD-PBE0 has a moment of about 4 μB, but the structure was found with 2.", "At the highest top in cell 3, the program questions the state or energy in HSE06 and DD-PBE0 (changed_orbitals)."]}, "run_times": ["further relaxations at one charge, in r²SCAN at the searches' cutoff, in our DFT code, 3 runs (113 atoms): 180 to 238 s each on one H100.", "a stretch of the search for hops, in r²SCAN at the searches' cutoff, in our DFT code, 6 runs (113 atoms): 587 to 4,240 s each on one H100.", "bands that could complete a lower chain, in r²SCAN at the searches' cutoff, in our DFT code, 2 runs (113 atoms): 164 to 377 s each on one H100.", "single points in r²SCAN, with the search for lower states, in our DFT code, 9 runs (112 to 113 atoms): 166 to 927 s each on 8 vCPUs (AMD EPYC 9755).", "single points in r²SCAN, then r²SCAN+rVV10, then PBEsol, with the search for lower states, in our DFT code, 8 runs (113 atoms): 202 to 340 s each on 8 vCPUs (AMD EPYC 9755).", "single points in HSE06, then DD-PBE0, with the search for lower states, in our DFT code, 8 runs (113 atoms): 32 to 61 s each on one H100.", "relaxations of the film with the guest taken out, in r²SCAN at the searches' cutoff, in our DFT code, 3 runs (112 atoms): 207 to 423 s each on 4 vCPUs (AMD EPYC 9755).", "searches for saddles and their ends with a learned potential, and not DFT, 2 runs (113 atoms): 366 to 528 s each on one shared H100.", "saddles from proposed paths, in r²SCAN at the searches' cutoff, in our DFT code (113 atoms): 451 s on one H100."]}